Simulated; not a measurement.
{"formula": "CrAsS4", "space_group": "C2/m", "property": "band gap", "method": {"name": "HSE06, without phonons or spin–orbit coupling", "program": "dft", "known_error": "In our tests on 44 magnetic insulators of 3d metals, HSE06 missed the measured gap, mostly an edge of absorption, by 0.7 eV on average, and was usually too wide."}, "notes": ["Whether the gap is direct is judged in the zone of the magnetic cell, which is twice as large as the crystal's primitive cell and folds its bands.", "HSE06 can open a false gap in a magnetic chalcogenide, pnictide or intermetallic compound of V, Cr, Fe, Co or Ni that is really a metal, or make a real gap far too wide: in one of our tests three times the measured one.", "The remaining notes are on the crystal's structure and ground state.", "r²SCAN+rVV10 can choose the wrong magnetic order, or give one to a crystal that really has none."], "caution": "The crystal's structure or ground state is in some doubt; see the notes after the results.", "values": {"band_gap_eV": 0.63, "gap_type": "direct", "least_direct_gap_eV": 0.63}, "structure": {"cell": {"a": 13.147, "b": 3.391, "c": 5.934, "beta": 118.87}, "sites": [["Cr", "2a", 0, 0, 0], ["As", "2d", 0, 0.5, 0.5], ["S", "4i", 0.1191, 0, 0.4508], ["S", "4i", 0.3852, 0, 0.052]], "relaxed_in": "r²SCAN+rVV10", "starting_structure": "a calculated one from the Alexandria database"}, "ground_state": {"method": "r²SCAN+rVV10", "program": "dft", "energy_above_hull_meV_per_atom": 67, "band_gap_eV": 0.3, "magnetic_order": "antiferromagnetic"}, "notes_on_the_results": {"notes": ["The remaining notes are on the crystal's structure and ground state.", "Against the structure on which the magnetic orders were first compared, the lowest one's relaxation strains the crystal by up to 2.4%.", "Calculated moments can open a gap as narrow as this crystal's in one that is really a metal, as r²SCAN's do in TaSe₂, though a real gap may also be wider."]}, "run_times": {"this_property": ["HSE06 single point with band energies, 3 runs (12 atoms, 36 k-points, spin-polarised): from 29 s (bands at 7 k-points) to 38 s (bands at 11 k-points) on 16 vCPUs (AMD EPYC), summing to 1.7 min.", "PBEsol+U single point, 6 runs (12 atoms, 3×3×3 k-mesh, spin-polarised): 7 to 10 s each on 4 vCPUs (AMD EPYC), summing to 50 s.", "PBEsol+U search for the lowest filling of the orbitals (12 atoms, 3×3×3 k-mesh, spin-polarised, light settings): 20 s on 4 vCPUs (AMD EPYC).", "Together these used 32 vCPU-minutes."]}}